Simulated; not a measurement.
{"formula": "Y2Ir3CuGe4", "space_group": "P-4m2", "property": "Bader charges", "method": {"name": "r²SCAN, with Bader's analysis of the density", "program": "our DFT code", "known_error": "In our tests on over 100 crystals, our DFT code's and VASP's mean charges of an element differed by 0.01 e in the median, and by about 0.3 e at most, in perchlorates, where our DFT code's match a calculation with all the electrons."}, "notes": ["Sites are numbered by element in the order of the structure's list, and are given only where an element's atoms differ by 0.05 e or more.", "A Bader charge is not an oxidation state: in a salt it's usually smaller, and in an alloy it also counts how the atoms share the space.", "Our own script averages the atoms' charges, and gives any maximum of the density on a bond between two like atoms of a non-metal or metalloid to those atoms.", "Electrons between the atoms, as in an electride, count as an atom's unless the density has a maximum there.", "The values leave out spin–orbit coupling."], "values": {"mean_charges_e": {"Y": 1.81, "Ir": -1.39, "Cu": -0.02, "Ge": 0.15}, "charges_of_unlike_sites_e": {"Ir1": -1.18, "Ir2": -1.5, "Ge1": 0.34, "Ge2": 0.33, "Ge3": -0.04}, "mean_basin_volumes_Å3": {"Y": 15.3, "Ir": 23.4, "Cu": 14.0, "Ge": 15.5}}, "structure": {"cell": {"a": 4.183, "c": 10.1}, "sites": [["Y", "2g", 0, 0.5, 0.2533], ["Ir", "1a", 0, 0, 0], ["Ir", "2g", 0, 0.5, 0.6293], ["Cu", "1b", 0.5, 0.5, 0], ["Ge", "1c", 0.5, 0.5, 0.5], ["Ge", "1d", 0, 0, 0.5], ["Ge", "2g", 0, 0.5, 0.8679]], "relaxed_in": "r²SCAN", "starting_structure": "a calculated one from the Alexandria database"}, "ground_state": {"method": "r²SCAN", "program": "our DFT code", "energy_above_hull_meV_per_atom": 53, "magnetic_order": "none"}, "run_times": {"this_property": ["Our DFT code, r²SCAN single point with Bader charges (10 atoms, 486 k-points): 50 s on 4 vCPUs (AMD EPYC)."]}}